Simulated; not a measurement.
{"formula": "Ti6Pd5Au", "space_group": "Cmmm", "property": "orbital make-up of the electronic states", "method": {"name": "r²SCAN, with Löwdin's projections of the states", "program": "our DFT code", "known_error": "In our tests on 61 crystals, our DFT code and VASP agreed within 0.05 eV on a centre and 1 point on a share nine times in ten, but another choice of orbitals often changes a share by 10 to 60% of itself, and typically moves a centre by 0.1 eV, or by 0.3 for an early metal's d and 0.7 for a metal's p."}, "notes": ["Our DFT code projects the states on free atoms' orbitals, made orthogonal by Löwdin's method, and our own script averages over energy, so counts and shares are approximate.", "A shell's centre is the mean energy of the middle 80% of its filled states, over all its element's atoms, and its marks are the means around their 10% and 90% points. Its count includes its share of the bonds, so a formally empty shell has one too.", "Energies are from the Fermi level, and states are counted down to −12 eV, or −17 for Ti 3d. A shell may have gaps between its marks, so its centre is a mean and needn't be a level. Weight in a distant band can pull a mark far out, and the centre too.", "Densities of states are of both spins, and are converged to about 5%, except beside narrow peaks and in dips. Those at the Fermi level are averaged over about 0.1 eV, so beside a steep edge they take in its tail.", "The rest of the states lies in shells that aren't named, such as most elements' outer s, or in no orbital, as between the atoms. Most metals' empty p shells aren't projected on, so their neighbours' counts and shares take in part of that weight.", "These states are calculated without spin–orbit coupling, which would split Au 5d.", "The remaining notes are on the crystal's structure and ground state.", "r²SCAN can give a metal moments that are too large, or that the real one lacks, and can choose the wrong order."], "values": {"filled_shells": {"Ti 3d": {"electrons_per_atom": 2.8, "centre_eV": -1.75, "lower_mark_eV": -4.8, "upper_mark_eV": -0.2}, "Pd 4d": {"electrons_per_atom": 9.2, "centre_eV": -3.78, "lower_mark_eV": -5.1, "upper_mark_eV": -2.3}, "Au 5d": {"electrons_per_atom": 9.5, "centre_eV": -5.63, "lower_mark_eV": -6.1, "upper_mark_eV": -3.5}}, "states_at_the_fermi_level_per_eV_per_atom": 0.79, "mean_states_per_eV_per_atom_in_ranges_from_the_fermi_level": {"−1.5 to 0 eV": 0.82, "−0.3 to 0 eV": 0.86, "0 to 0.3 eV": 0.78, "0 to 1.5 eV": 1.06}, "shares_at_the_fermi_level_percent": {"Ti 3d": 71, "Pd 4d": 15, "Au 5d": 2, "the rest": 13}, "states_at_the_fermi_level_per_eV_per_atom_of_its_element": {"Ti 3d": 1.13, "Pd 4d": 0.28, "Au 5d": 0.16}}, "structure": {"cell": {"a": 4.003, "b": 12.021, "c": 7.803}, "sites": [["Ti", "4k", 0, 0, 0.2449], ["Ti", "8n", 0, 0.3324, 0.2479], ["Pd", "2b", 0.5, 0, 0], ["Pd", "4i", 0, 0.1667, 0], ["Pd", "4j", 0, 0.1678, 0.5], ["Au", "2c", 0.5, 0, 0.5]], "relaxed_in": "r²SCAN", "starting_structure": "a calculated one from the Alexandria database"}, "ground_state": {"method": "r²SCAN", "program": "our DFT code", "energy_above_hull_meV_per_atom": 22, "magnetic_order": "antiferromagnetic"}, "notes_on_the_results": {"notes": ["Within 1.5 eV of the Fermi level the density of states, per eV and atom and averaged over about 0.1 eV, is highest (1.41) at +0.95 eV. Within 1.5 eV of the Fermi level it is lowest (0.59) at the lower end of that range."]}, "run_times": {"this_property": ["Our DFT code, r²SCAN single point with density of states (12 atoms, 405 k-points, 2,601-point k-mesh for the density of states, spin-polarised): 5.7 min on 16 vCPUs (Intel Xeon)."]}}